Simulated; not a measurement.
{"formula": "Dy2O3", "space_group": "Ia-3", "property": "a dopant's or impurity's charge states, levels and formation energy", "of": {"defect": "interstitial F"}, "series": ["Guests between the atoms in Dy2O3 (Ia-3)", "F between the atoms in different crystals"], "results": {"r²SCAN": {"method": {"name": "r²SCAN supercell at one k-point, searched from several starting structures in PBEsol, with more supplied afterwards, corrected for its size, and set against HSE06's band edges, with the energies of the states that are stable or nearly so from a larger supercell of 160 atoms", "program": "VASP 6.6.1 for the supercells and the alignment of the band edges, and our DFT code for the host's permittivities, gap in HSE06 and competing phases, with our own scripts for the search, the relaxations and the size correction", "known_error": "As it's run here, against 10 measured levels of interstitials (all in Si or Ge), this method was 0.08 eV off on average, or 7% of the gap (18% at worst), where guessing mid-gap is 27% off. Any that it didn't find in the gap (2) count as at its edge. That passed our mark. The tests of the method as it's run here weren't blind: the calculation, and our rules for which values count, were refined after results on those cases had been seen, though nothing was fitted to them. Formation energies were checked only for 8 interstitial 3d metals in Si, and were 0.43 eV (16%) from measured ones on average, and mostly too low.", "formation_energies": "They are VASP's, all raised by 0.01 eV, which is our DFT code's difference from it on single points at a charge of −1, each with its own elements. That is because VASP's PAW files here are lighter. For these runs in our DFT code, VASP's structures were stretched evenly by 0.67% in length, to its own lattice for this crystal."}, "values": {"host_band_gap_in_HSE06_eV": 5.45, "stable_charges": [1, -1], "transition_levels": [{"charges": "+1/-1", "above_valence_band_eV": 1.12, "below_conduction_band_eV": 4.33}], "formation_energy_with_fermi_level_at_valence_band_top_eV": {"+1": 0.37, "-1": 2.61}, "formation_energy_with_fermi_level_in_mid_gap_eV": -0.11, "growth_for_these_energies": {"favours_the_defect": "most", "chemical_potentials_from_elements_at_0_K_eV": {"F": -3.54}, "in_equilibrium_with": ["O₂ gas at 1000 K and 1 bar", "solid DyOF from the Materials Project"]}, "further_charges_may_be_stable": true}, "bader_charges": {"method": "Bader's partition of r²SCAN's density in our DFT code, on VASP's structures and spins, in units of e. They are usually much smaller than formal charges. For these runs in our DFT code, VASP's structures were stretched evenly by 0.67% in length, to its own lattice for this crystal.", "by_the_cell's_charge": {"+1": {"guest": -0.84, "nearest_neighbours": [{"element": "Dy", "count": 4, "mean_charge": 2.18, "in_the_perfect_crystal": 2.16}, {"element": "O", "count": 1, "mean_charge": -0.71, "in_the_perfect_crystal": -1.44}]}, "−1": {"guest": -0.83, "nearest_neighbours": [{"element": "Dy", "count": 4, "mean_charge": 2.19, "in_the_perfect_crystal": 2.16}, {"element": "O", "count": 6, "mean_charge": -1.43, "in_the_perfect_crystal": -1.44}]}}}, "second_code": {"method": "Our DFT code repeated the stable states in r²SCAN as single points on VASP's structures and spins, with its own PAW files and its own energies of the elements. It then searched each for a lower electronic state, with the spin free and the atoms held. The structures, the band edges, any change in a larger supercell and any hydrogen-like estimate are taken from the first calculation, so those aren't checked. For these runs in our DFT code, VASP's structures were stretched evenly by 0.67% in length, to its own lattice for this crystal.", "levels_above_valence_band": {"(+1/−1)": {"VASP_eV": 1.12, "dft_eV": 1.13, "difference_as_percent_of_the_gap": 0.1}}, "formation_energy_from_the_elements_in_mid_gap": {"VASP_eV": -3.66, "dft_eV": -3.65, "difference_as_percent": 0.2}, "search_by_charge": {"+1": "It found no state more than 0.05 eV lower.", "−1": "It found no state more than 0.05 eV lower."}}}, "HSE06": {"method": {"name": "HSE06 supercell at one k-point, with the atoms relaxed from where r²SCAN left them after a search in PBEsol, and from the structures that were supplied afterwards, and corrected for its size, with r²SCAN's changes of energy in a larger supercell of 160 atoms", "program": "Our DFT code, after the semilocal runs in VASP 6.6.1, with our own scripts for the search, the relaxations and the size correction", "known_error": "As it's run here, against 9 measured levels of interstitials (all in Si or Ge), this method was 0.13 eV off on average, or 12% of the gap (28% at worst), where guessing mid-gap is 26% off. Any that it didn't find in the gap (2) count as at its edge. That missed our pass mark, since it lacked over a fifth of the levels. It gave no value for 1 more. The tests of the method as it's run here weren't blind: the calculation, and our rules for which values count, were refined after results on those cases had been seen, though nothing was fitted to them."}, "values": {"host_band_gap_eV": 5.46, "stable_charges": [1, -1], "transition_levels": [{"charges": "+1/-1", "above_valence_band_eV": 1.21, "below_conduction_band_eV": 4.25}], "further_charges_may_be_stable": true}}, "DD-RSH-CAM": {"method": {"name": "DD-RSH-CAM supercell at one k-point, with the atoms relaxed from where r²SCAN left them after a search in PBEsol, and from the structures that were supplied afterwards, and corrected for its size, with r²SCAN's changes of energy in a larger supercell of 160 atoms", "program": "Our DFT code, after the semilocal runs in VASP 6.6.1, with our own scripts for the search, the relaxations and the size correction", "known_error": "As it's run here, against 9 measured levels of interstitials (all in Si or Ge), this method was 0.23 eV off on average, or 20% of the gap (54% at worst), and mostly too high, where guessing mid-gap is 26% off. Any that it didn't find in the gap (2) count as at its edge. That missed our pass mark, since it lacked over a fifth of the levels. It gave no value for 1 more. The tests of the method as it's run here weren't blind: the calculation, and our rules for which values count, were refined after results on those cases had been seen, though nothing was fitted to them."}, "values": {"host_band_gap_eV": 6.73, "stable_charges": [1, -1], "transition_levels": [{"charges": "+1/-1", "above_valence_band_eV": 2.18, "below_conduction_band_eV": 4.54}], "further_charges_may_be_stable": true}}}, "agreement": "The functionals r²SCAN, HSE06 and DD-RSH-CAM agree that this defect can turn positive (a donor level) or negative (an acceptor level), and that it is stable at a charge of +1 and −1. A level counts here however deep it is, and needn't dope the crystal. Further charges may be stable in each. The one level that can be compared is (+1/−1): r²SCAN, HSE06 and DD-RSH-CAM put it 21%, 22% and 32% of the way up their gaps, and differ by 11% of the gap. These results aren't independent: they share the structures that were supplied, the hybrids otherwise start from r²SCAN's structures and spins, or from each other's, and try no other charge, and r²SCAN takes HSE06's band edges.", "formation_energy_from_the_elements_in_mid_gap": {"about": "The guest comes from its element at 0 K, and any atom that it replaces returns to its own, so no compound limits their chemical potentials. The Fermi level is in the middle of HSE06's gap, and each method has its own lowest charge there. The elements have r²SCAN's structures and magnetic orders in each method, but for weak moments and moves worth under 0.05 eV, and any change that r²SCAN found in a larger supercell is added in each. Unless it's noted otherwise, the r²SCAN and rev-vdW-DF2 values are VASP's, shifted by our DFT code's difference from it on single points in r²SCAN. The HSE06 value comes from the same code and supercells as its levels, with no dispersion forces. The rev-vdW-DF2 value comes from single points in VASP on r²SCAN's structures and spins, at each charge within 0.5 eV of the lowest in r²SCAN. HSE06's and rev-vdW-DF2's formation energies haven't been checked against measurements.", "r²SCAN": {"program": "VASP, shifted towards our DFT code", "charge": -1, "energy_eV": -3.65}, "HSE06": {"no_value": "It isn't settled in this method."}, "rev-vdW-DF2": {"program": "VASP, shifted towards our DFT code", "charge": -1, "energy_eV": -3.57}, "agreement": {"on_the_sign": "they agree", "spread_eV": 0.08, "spread_as_percent_of_the_mean_size": 2}}, "explaining_quantities": {"about": "These are for the first supercell, and the charges that came out stable, except those whose energy is only an estimate. Each functional relaxes from the last one's structure, and stops once it's predicted to gain under 8 meV more (16 in r²SCAN, after its first step), so distances may be a few hundredths of an Å off its own minimum, or still the last one's. One k-point can split bonds that should be equal, by as much as 6% for a soft centre in a narrow gap, and so a splitting of that size doesn't show a real distortion. A guest's move off its site may be false too. Orbitals are Kohn–Sham ones at the supercell's one k-point, which misses the band edges, and count from that functional's own valence-band top with no correction for the cell's charge, so they aren't transition levels. The nearest atoms needn't all be bonded.", "host_band_edges_on_r²SCAN's_structure_with_the_mean_potentials_aligned": {"r²SCAN": {"valence_band_top_eV": 0.0, "conduction_band_bottom_eV": 4.52}, "HSE06": {"valence_band_top_eV": -0.75, "conduction_band_bottom_eV": 4.7}}, "host_static_permittivity_in_r²SCAN_principal_values": [12.7, 12.7, 12.7], "r²SCAN": {"moments_and_shares": "within VASP's atomic spheres", "by_charge": {"+1": {"no_atom_moved_in_this_functional": true, "nearest_atoms_Å": {"Dy": [2.32, 2.35, 2.42, 2.44], "O": [2.65, 2.84, 2.85]}, "largest_move_of_a_host_atom_Å": 2.54, "the_cell's_moment_μB": 0, "highest_filled_orbital": {"eV": 0.11, "percent_on_the_guest": 0}, "lowest_empty_orbital": {"eV": 4.54, "percent_on_the_guest": 1}}, "-1": {"no_atom_moved_in_this_functional": true, "nearest_atoms_Å": {"Dy": [2.32, 2.33, 2.33, 2.33], "O": [2.54, 2.54, 2.54, 2.6, 2.6, 2.6]}, "largest_move_of_a_host_atom_Å": 0.18, "the_cell's_moment_μB": 0, "highest_filled_orbital": {"eV": 0.03, "percent_on_the_guest": 1}, "lowest_empty_orbital": {"eV": 4.98, "percent_on_the_guest": 0}}}}, "HSE06": {"moments_and_shares": "Hirshfeld's and Voronoi's, in our DFT code", "by_charge": {"+1": {"nearest_atoms_Å": {"Dy": [2.32, 2.35, 2.42, 2.45], "O": [2.64, 2.83, 2.85]}, "largest_move_of_a_host_atom_Å": 2.53, "the_cell's_moment_μB": 0, "highest_filled_orbital": {"eV": 0.0, "percent_on_the_guest": 0}, "lowest_empty_orbital": {"eV": 5.8, "percent_on_the_guest": 2}}, "-1": {"nearest_atoms_Å": {"Dy": [2.33, 2.35, 2.35, 2.35], "O": [2.55, 2.55, 2.55, 2.6, 2.6, 2.6]}, "largest_move_of_a_host_atom_Å": 0.16, "the_cell's_moment_μB": 0, "highest_filled_orbital": {"eV": 0.04, "percent_on_the_guest": 1}, "lowest_empty_orbital": {"eV": 5.94, "percent_on_the_guest": 0}}}}, "DD-RSH-CAM": {"moments_and_shares": "Hirshfeld's and Voronoi's, in our DFT code", "by_charge": {"+1": {"nearest_atoms_Å": {"Dy": [2.32, 2.35, 2.41, 2.44], "O": [2.63, 2.82, 2.84]}, "largest_move_of_a_host_atom_Å": 2.53, "the_cell's_moment_μB": 0, "highest_filled_orbital": {"eV": -0.02, "percent_on_the_guest": 0}, "lowest_empty_orbital": {"eV": 7.14, "percent_on_the_guest": 2}}, "-1": {"nearest_atoms_Å": {"Dy": [2.33, 2.34, 2.34, 2.34], "O": [2.54, 2.54, 2.54, 2.6, 2.6, 2.6]}, "largest_move_of_a_host_atom_Å": 0.16, "the_cell's_moment_μB": 0, "highest_filled_orbital": {"eV": 0.03, "percent_on_the_guest": 0}, "lowest_empty_orbital": {"eV": 7.25, "percent_on_the_guest": 0}}}}}, "structure": {"host": {"relaxed_in": "r²SCAN", "relaxed_by": "VASP 6.6.1", "cell": {"a": 10.599}, "sites": [["Dy", "8a", 0, 0, 0], ["Dy", "24d", 0.2823, 0, 0.25], ["O", "48e", 0.0986, 0.1412, 0.6295]], "starting_structure": "a calculated one from the Materials Project"}, "defect_in_r²SCAN": {"supercell_vectors_Å": [[0.0, 0.0, -10.599], [0.0, 10.599, 0.0], [10.599, 0.0, 0.0]], "the_16_nearest_atoms_from_the_guest_by_charge_Å": {"+1": [["Dy", -0.97, 1.54, 1.44], ["Dy", -1.09, -1.21, -1.7], ["Dy", 1.78, -0.93, 1.36], ["Dy", 1.39, 1.47, -1.37], ["O", 0.88, -2.14, -1.29], ["O", 0.56, 2.76, 0.29], ["O", 0.44, 0.37, 2.79], ["O", 2.92, 0.35, -0.15], ["O", 0.5, 0.08, -2.91], ["O", -1.99, -2.33, -0.03], ["O", -2.31, 2.47, -0.13], ["O", -2.42, 0.08, 2.39], ["O", -2.35, 0.43, -2.48], ["O", 0.57, -2.49, 2.4], ["O", 0.4, -2.9, -2.47], ["O", 0.11, 2.94, -2.6]], "-1": [["Dy", -1.34, -1.34, -1.34], ["Dy", 1.5, -1.37, 1.14], ["Dy", 1.14, 1.51, -1.37], ["Dy", -1.37, 1.15, 1.5], ["O", -0.05, -0.45, 2.5], ["O", -0.45, 2.5, -0.05], ["O", 2.5, -0.04, -0.46], ["O", -0.05, -2.6, 0.08], ["O", -2.6, 0.08, -0.05], ["O", 0.08, -0.05, -2.6], ["O", 2.81, 0.07, 2.47], ["O", 0.07, 2.47, 2.81], ["O", 2.47, 2.81, 0.07], ["O", 2.81, -2.92, -0.08], ["O", -2.92, -0.07, 2.81], ["O", -2.79, -0.39, -2.91]]}}}, "notes": {"on all the methods": ["Charges from +1 to −1 were calculated, in a supercell of 80 atoms whose images lie 10.6 Å apart. There, at one mean-value k-point, away from Γ, VASP relaxed 38 defect structures with PBEsol, and then, with r²SCAN, the best at each charge that the defect held. A relaxation stops, often at its first step in the second functional, once it is predicted to gain under 4 meV more in the first or 8 meV in the second (16 after its first step), and that gain is counted. One that runs out of steps may have up to 50 meV left. The size correction (after Kumagai and Oba) uses a static permittivity of 12.7. Of the structures in PBEsol, 12 began from random places, at a charge of −1. Where PBEsol left other forms near the best there, the lowest few were relaxed in r²SCAN too. Next, two in PBEsol began from the best structure of a nearby charge. Last, at +1, ten in PBEsol began with two of the host's O atoms joined, which led to a lower state at a charge of +1. That stage, with its finds carried to nearby charges, lowered the first supercell's own state by 2.72 eV at +1. After all that, one more structure was supplied, since other runs of ours suggested a lower state or a further stable charge. At +1 there was one that we had reached by relaxations, at this charge or others, from a starting structure with the guest in a host atom's place and that atom beside it. That one was relaxed in r²SCAN in the first supercell and, if it was sound there, in the larger one, which decides. That lowered r²SCAN's own state by 1.27 eV at +1. Each form that we had reached so was also tried in PBEsol at any nearby charge where it seemed promising, and only the best were supplied.", "The search didn't go past a charge of +1, at which two O are bonded to each other. Such a state can often take a further hole, so a higher charge may be stable.", "But for what was supplied, only its likeliest places and some random ones were calculated, so a lower one may have been missed.", "A guest that takes a host atom's site, and leaves that atom between the others, can count as this defect too, but the search often misses such forms. The values aren't compared with those of the two as separate defects, which may cost less.", "At a charge of +1 it has in effect taken one O's site in the first supercell, so the atom without a site is the host's.", "Only the nearest neighbours are listed, so longer bonds may be left out.", "Every value leaves out spin–orbit coupling, which in r²SCAN narrows the host's gap by 0.02 eV (0%).", "The host was relaxed with its symmetry kept. On a coarser k-mesh that both codes took, VASP's gap with the supercell's PAW files differs from our DFT code's in HSE06 by +0.041 eV (+0.7%), and in DD-RSH-CAM by +0.044 eV (+0.7%). The conduction-band bottom is set by our DFT code's gap, so depths below it from VASP's cells would change by as much against VASP's own.", "DD-RSH-CAM's share of exact exchange comes from the electronic permittivity in r²SCAN, and wasn't made self-consistent. Fitted to the screening in the random-phase approximation on r²SCAN's bands, its inverse range is 1.41 Å⁻¹.", "The search can still miss a lower structure. In 91 settled defects of a random sample, twelve further random starting structures at each charge that they held lowered the least energy at some Fermi level by over 0.1 eV in 11, in r²SCAN's first supercell. The median of those falls was 0.4 eV (17% of the gap), and the largest 1.9 eV. Counting unstable charges too, 27 of 424 states fell by over 0.1 eV. This record's values include no such further random structures.", "Our DFT code ran the hybrids, and any G₀W₀, on VASP's lattice, where its own r²SCAN has this crystal under a pressure of 3.3 GPa. ", "To scale any error here, 0.1 eV is 1.8% of this crystal's gap in HSE06. The tests and other runs of ours that the methods' notes cite mostly used earlier builds of the programs."], "on r²SCAN": ["Aligned by the mean electrostatic potential, HSE06's valence-band top lies 0.75 eV below r²SCAN's, and its conduction-band bottom 0.18 eV above r²SCAN's, whose gap is 4.52 eV with the supercell's settings. The 4f electrons of Dy are held in the core, so any band edge, level or trapping that they would bring is left out. Unless it is said below, a deep level stays put while those edges move, so its depth changes by that edge's shift.", "With r²SCAN, VASP also relaxed the states that are stable or nearly so in a larger supercell, of 160 atoms whose images lie 15.0 Å apart, and corrected them likewise. That changed their energies by 0.00 eV at +1, +0.04 eV at 0 with the hole trapped, +0.02 eV at 0 with the hole trapped in another way and −0.06 eV at −1. The results include those changes, while the structures and the relaxation that follows a capture are the first cell's. Any other charge takes the change of the nearest one that was repeated without a trapped carrier. Counting from the valence-band top, the first cell alone gave (+1/−1) at 1.15 eV.", "The level (+1/−1) takes more than one electron at once (negative U), and there the charge 0 lies 0.17 eV higher with its hole self-trapped (and its self-interaction taken out).", "At a charge of −1, it has 4 Dy at 2.33 Å and 6 O at 2.54 to 2.60 Å. At a charge of +1, it has 4 Dy at 2.32 to 2.44 Å and 1 O at 2.65 Å, and one O atom has moved 2.5 Å away from it, and two O have formed a bond of 1.48 Å.", "From its element at 0 K, whatever else that would form, it costs 3.54 eV less.", "The following capture's numbers are only for information, and aren't settled, since one of its two states is never stable. At a charge of 0 the defect can capture an electron from the conduction-band bottom, which frees 4.51 eV. The atoms then move, by 3.3 amu^½ Å in mass-weighted distance, and give 1.16 eV to phonons, so the emission peaks at 3.34 eV. Of that relaxation, 0.32 eV is the correction for the cell's size, mostly for the ions' polarisation beyond it. The motion and its forces are only those within the cell. By the forces that set off that motion, the phonons' mean energy is 46 meV, and so the Huang–Rhys factor is 25. That makes the band 0.54 eV wide at half its height in the cold, and 0.64 eV at 300 K. The two states' parabolas cross 2.4 eV up, which is the classical barrier to capture without light. Any error in HSE06's gap passes into these energies. This capture is at the level (0/−1), 0.95 eV above the valence-band top and 4.51 eV below the conduction-band bottom. That isn't among the levels above, since the state at a charge of 0 misses being stable by 0.17 eV where it comes nearest. In that state the hole traps itself. It is shared by two O, which close from 2.80 to 2.59 Å and hold 52% and 22% of its orbital.", "With the Fermi level at the valence-band top, the formation energy is 1.67 eV at a charge of 0. By these runs that charge is never stable.", "F₂ and O₂ are taken as no richer than at 1000 K and 1 bar, and all else is at 0 K. With the Fermi level less than 2.84 eV below the conduction-band bottom its energy is below zero, so it would form until it had pushed the Fermi level back.", "HSE06 often makes so wide a gap too narrow, by a few tenths of an eV or, in the widest, by over 2 eV, so levels may lie further from one edge or both than is given, and one just inside the true gap may be missed. The edges' error also passes into the formation energies of charged states, and of those with a shallow or localised carrier.", "The chemical potentials rest on energies at 0 K in r²SCAN, by our DFT code, of the elements, the host and any competing phases, each relaxed within its symmetry and searched for lower magnetic states in small cells. Those phases were picked from lists of known and predicted crystals by earlier calculations and learned potentials' estimates, so one may have been missed. Unmeasured cells that seem to be only the host with a little of the guest weren't counted.", "In our DFT code's runs too the 4f electrons of Dy were held in the core, which can put a potential that is counted from the metal some tenths of an eV off.", "Between the charges +1 and −1 this F's Bader charge changes by only 0.01 e, so the carriers that make that difference probably lie mostly on the host's atoms."], "on HSE06": ["Our DFT code then relaxed the perfect cell and five of the defect's structures in HSE06, on the same lattice. The perfect cell's atoms hardly moved. The valence-band top and the gap of 5.46 eV are HSE06's by our DFT code for the crystal's own cell, whose atoms were relaxed likewise, but on a k-mesh and with its symmetry kept. That widened the gap by 0.01 eV. The 4f electrons of Dy are held in the core, so any band edge, level or trapping that they would bring is left out.", "At each structure's end our DFT code searched for a lower electronic state, with the net spin free. The atoms were held in that search, so it can miss a state that is lower only once they have moved. For the states that count it found none more than 0.03 eV lower.", "Last, this hybrid relaxed the defect straight from each supplied structure. At +1 that gave the state that counts, whose gain on relaxing is from there.", "With r²SCAN, VASP also relaxed the states that are stable or nearly so in a larger supercell, of 160 atoms whose images lie 15.0 Å apart, and corrected them likewise. That changed their energies by 0.00 eV at +1, +0.02 eV at 0 and −0.06 eV at −1. HSE06 wasn't run in that cell, and its energies at those charges are given the same changes. Any other charge takes the change of the nearest one that was repeated without a trapped carrier. Where its own hole is spread and not trapped, that state takes the change of the one without it.", "As the Fermi level rises through the gap, the defect's charge goes from +1 to −1. (+1/−1) lies 1.21 eV above the valence-band top and 4.25 eV below the conduction-band bottom. It takes more than one electron at once (negative U), and there the charge 0 lies 0.70 eV higher.", "Counting from the valence-band top, the study from r²SCAN's energies, in HSE06's gap of 5.45 eV on r²SCAN's structure, has (+1/−1) at 1.12 eV.", "At a charge of −1, it has 4 Dy at 2.34 Å and 6 O at 2.55 to 2.60 Å. At a charge of +1, it has 4 Dy at 2.32 to 2.45 Å and 2 O at 2.64 to 2.83 Å, and one O atom has moved 2.5 Å away from it, and two O have formed a bond of 1.47 Å.", "The defect's own relaxation in HSE06 gained 0.01 eV at +1, 0.01 eV at 0 and 0.01 eV at −1.", "HSE06 often makes so wide a gap too narrow, by a few tenths of an eV or, in the widest, by over 2 eV, so levels may lie further from one edge or both than is given, and one just inside the true gap may be missed."], "on DD-RSH-CAM": ["Our DFT code then relaxed the perfect cell and five of the defect's structures in DD-RSH-CAM, on the same lattice. The perfect cell's atoms hardly moved. The valence-band top and the gap of 6.73 eV are DD-RSH-CAM's by our DFT code for the crystal's own cell, whose atoms were relaxed likewise, but on a k-mesh and with its symmetry kept. That narrowed the gap by 0.01 eV. The 4f electrons of Dy are held in the core, so any band edge, level or trapping that they would bring is left out. DD-RSH-CAM's share of exact exchange falls from 100% at short range to 25% at long range, which is the inverse of the crystal's electronic permittivity, and is half way between at 0.3 Å.", "At each structure's end our DFT code searched for a lower electronic state, with the net spin free. The atoms were held in that search, so it can miss a state that is lower only once they have moved. For the states that count it found none more than 0.03 eV lower.", "Last, this hybrid relaxed the defect straight from each supplied structure. At +1 that gave the state that counts, whose gain on relaxing is from there.", "With r²SCAN, VASP also relaxed the states that are stable or nearly so in a larger supercell, of 160 atoms whose images lie 15.0 Å apart, and corrected them likewise. That changed their energies by 0.00 eV at +1, +0.02 eV at 0 and −0.06 eV at −1. DD-RSH-CAM wasn't run in that cell, and its energies at those charges are given the same changes. Any other charge takes the change of the nearest one that was repeated without a trapped carrier. Where its own hole is spread and not trapped, that state takes the change of the one without it.", "As the Fermi level rises through the gap, the defect's charge goes from +1 to −1. (+1/−1) lies 2.18 eV above the valence-band top and 4.54 eV below the conduction-band bottom. It takes more than one electron at once (negative U), and there the charge 0 lies 0.58 eV higher.", "Counting from the valence-band top, the study from r²SCAN's energies, in HSE06's gap of 5.5 eV, has (+1/−1) at 1.12 eV. That puts (+1/−1) 4.33 eV below HSE06's conduction-band bottom.", "At a charge of −1, it has 4 Dy at 2.34 Å and 6 O at 2.54 to 2.60 Å. At a charge of +1, it has 4 Dy at 2.32 to 2.44 Å and 2 O at 2.63 to 2.82 Å, and one O atom has moved 2.5 Å away from it, and two O have formed a bond of 1.45 Å.", "The defect's own relaxation in DD-RSH-CAM gained 0.04 eV at +1, 0.09 eV at 0 and 0.00 eV at −1.", "In our tests on oxides of Zn, Cd or main-group metals, DD-RSH-CAM's gap was usually wider than the measured one, in nine of them by 0.7 eV on average. So this gap may be too wide, and levels may lie nearer one edge or both than is given."]}, "run_times": ["HSE06 single point, with a search for lower states, in our DFT code (80 atoms): 390 s on 8 vCPUs (AMD EPYC).", "HSE06 relaxation, with a search for lower states, in our DFT code, 5 runs (80 to 81 atoms): 262 to 3,448 s each on 8 vCPUs (AMD EPYC, Intel Xeon).", "HSE06 band edges of the host in our DFT code (40 atoms): 62 s on 16 vCPUs (AMD EPYC).", "HSE06 relaxation of the host's own cell in our DFT code (40 atoms): 125 s on 8 vCPUs (AMD EPYC).", "HSE06 band edges of the host in our DFT code (40 atoms): 200 s on 8 vCPUs (Intel Xeon).", "DD-RSH-CAM single point, with a search for lower states, in our DFT code (80 atoms): 574 s on 8 vCPUs (AMD EPYC).", "DD-RSH-CAM relaxation, with a search for lower states, in our DFT code, 5 runs (80 to 81 atoms): 232 to 4,115 s each on 8 vCPUs (AMD EPYC, Intel Xeon).", "DD-RSH-CAM band edges of the host in our DFT code (40 atoms): 78 s on 16 vCPUs (AMD EPYC).", "DD-RSH-CAM relaxation of the host's own cell in our DFT code (40 atoms): 244 s on 8 vCPUs (AMD EPYC).", "DD-RSH-CAM band edges of the host in our DFT code (40 atoms): 572 s on 8 vCPUs (Intel Xeon).", "HSE06 relaxation, with a search for lower states, in our DFT code (81 atoms): 18 s on one H100.", "DD-RSH-CAM relaxation, with a search for lower states, in our DFT code (81 atoms): 26 s on one H100.", "HSE06 single point of a reference in our DFT code (2 atoms): 5 s on 8 vCPUs (AMD EPYC).", "r²SCAN single point, with a search for lower states, in our DFT code, 3 runs (80 to 81 atoms): 86 to 101 s each on 8 vCPUs (AMD EPYC 9755, Intel Xeon).", "r²SCAN single point of a reference in our DFT code (2 atoms): 5 s on 8 vCPUs (AMD EPYC)."]}